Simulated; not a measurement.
{"formula": "Mg4N2S", "space_group": "Cmcm", "property": "orbital make-up of the electronic states", "method": {"name": "r²SCAN, with Löwdin's projections of the states", "program": "our DFT code", "known_error": "In our tests on 61 crystals, our DFT code and VASP agreed within 0.05 eV on a centre and 1 point on a share nine times in ten, but another choice of orbitals often changes a share by 10 to 60% of itself, and typically moves a centre by 0.1 eV, or by 0.3 for an early metal's d and 0.7 for a metal's p."}, "notes": ["Our DFT code projects the states on free atoms' orbitals, made orthogonal by Löwdin's method, and our own script averages over energy, so counts and shares are approximate.", "A shell's centre is the mean energy of the middle 80% of its filled states, over all its element's atoms, and its marks are the means around their 10% and 90% points. Its count includes its share of the bonds, so a formally empty shell has one too.", "What a shell has below the lowest energy that is counted, as in the 2s bands of N, O and F, is left out, so its count can be short.", "Energies are from the valence-band top, and states are counted down to −12 eV. A shell may have gaps between its marks, so its centre is a mean and needn't be a level. Weight in a distant band can pull a mark far out, and the centre too.", "The shares of the highest filled and the lowest empty state are means over any states that are degenerate with them. Those within 0.3 eV can differ, since a flatter band nearby can outweigh that state.", "The remaining notes are on the crystal's structure and ground state.", "The gap in r²SCAN is typically 20 to 30% too narrow, by our tests."], "caution": "Some of these results are doubtful; see the notes after them.", "structure": {"cell": {"a": 3.268, "b": 10.773, "c": 10.532}, "sites": [["Mg", "4a", 0, 0, 0], ["Mg", "4c", 0, 0.4393, 0.25], ["Mg", "8f", 0, 0.2591, 0.5992], ["N", "8f", 0, 0.3661, 0.0694], ["S", "4c", 0, 0.1123, 0.25]], "relaxed_in": "r²SCAN", "starting_structure": "a calculated one from the Alexandria database"}, "values": {"filled_shells": {"N 2p": {"electrons_per_atom": 5.0, "centre_eV": -1.6, "lower_mark_eV": -3.6, "upper_mark_eV": -0.4}, "S 3p": {"electrons_per_atom": 5.4, "centre_eV": -3.38, "lower_mark_eV": -5.0, "upper_mark_eV": -1.1}}, "shares_within_0.3_eV_of_the_valence_band_top_percent": {"N 2p": 90, "S 3p": 6, "the rest": 5}, "shares_within_0.3_eV_of_the_conduction_band_bottom_percent": {"N 2p": 12, "S 3p": 1, "the rest": 87}, "shares_of_the_highest_filled_state_percent": {"N 2p": 97, "the rest": 3}, "shares_of_the_lowest_empty_state_percent": {"N 2p": 5, "the rest": 95}}, "ground_state": {"method": "r²SCAN", "program": "our DFT code", "energy_above_hull_meV_per_atom": 103, "magnetic_order": "none"}, "notes_on_the_results": {"notes": ["The rest of the states lies in shells that aren't named, such as most elements' outer s, or in no orbital, as between the atoms. At the conduction-band bottom it is so large that the named shells are a poor description. Most metals' empty p shells aren't projected on, so their neighbours' counts and shares take in part of that weight."]}, "run_times": {"this_property": ["Our DFT code, r²SCAN single point with density of states (14 atoms, 192 k-points, 1,944-point k-mesh for the density of states): 23 s on 16 vCPUs (AMD EPYC)."]}}